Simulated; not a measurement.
{"formula": "Rb2ThSnTe4", "space_group": "P2/m", "property": "band gap", "method": {"name": "HSE06, without phonons or spin–orbit coupling, but for the values that name the coupling", "program": "dft", "known_error": "In our tests on 150 semiconductors to which it gave 1 to 4 eV, HSE06 missed the measured gap by 0.3 eV on average, and was up to about 1 eV too narrow in ionic ones."}, "notes": ["The change that spin–orbit coupling makes to the gap is from HSE06 made self-consistent with it.", "In our tests on 16 gaps under 4 eV, HSE06 with the coupling was 0.2 eV narrower than measured on average, and it can be 1 eV narrower in an ionic crystal.", "Coordinates of k are in the reciprocal axes of the conventional cell."], "structure": {"cell": {"a": 8.081, "b": 4.626, "c": 8.73, "beta": 107.28}, "sites": [["Rb", "1a", 0, 0, 0], ["Rb", "1e", 0.5, 0.5, 0], ["Th", "1f", 0, 0.5, 0.5], ["Sn", "1g", 0.5, 0, 0.5], ["Te", "2m", 0.231, 0, 0.7045], ["Te", "2n", 0.257, 0.5, 0.2965]], "relaxed_in": "r²SCAN+rVV10", "starting_structure": "a calculated one from the Alexandria database"}, "values": {"band_gap_eV": 1.37, "gap_type": "indirect", "valence_top_at": "zone-boundary point k = (0.5, 0, 0)", "conduction_bottom_at": "Γ", "least_direct_gap_eV": 1.54, "least_direct_gap_at": "zone-boundary point k = (0.5, 0, −0.5)", "band_gap_with_spin_orbit_eV": 1.3, "least_direct_gap_with_spin_orbit_eV": 1.48}, "ground_state": {"method": "r²SCAN+rVV10", "program": "dft", "energy_above_hull_meV_per_atom": 6, "band_gap_eV": 1.15, "band_gap_with_spin_orbit_eV": 1.09, "magnetic_order": "none"}, "run_times": {"this_property": ["HSE06 single point with band energies, 2 runs (8 atoms): 11 s (12 k-points, bands at 2 k-points) and 19 s (50 k-points, bands at 8 k-points) on 16 vCPUs.", "HSE06+SOC single point with band energies (8 atoms, 12 k-points, bands at 2 k-points): 61 s on 16 vCPUs (AMD EPYC).", "Together these used 24 vCPU-minutes."]}}